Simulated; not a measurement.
{"formula": "SiPN3", "space_group": "P2_1", "property": "phonon spectrum", "method": {"name": "harmonic phonons by finite displacements in r²SCAN", "program": "The DFT code for the forces and phonopy 4.13 for the dynamical matrices, with our own scripts for the force constants, their interpolation and the sums", "known_error": "In our tests of r²SCAN on insulators without moments, the highest optical frequency at Γ, without any longitudinal shift, was typically 1.3% from the measured one (91 crystals) and the entropy at 298 K 1.2% (62), with nine in ten within about 6 and 4%, but one soft polar mode was 30% too low. Those tests had phonopy's usual interpolation, and not this one, which hasn't been tested against measurement. It's least sure for the softest sound waves, which it can make too stiff or too soft, and so for the displacements, above all in layers, chains or molecules."}, "notes": ["The force constants are from frozen waves at 10 distinct wavevectors, on a superlattice that is at least 10 Å across.", "The LO–TO splitting is from Born charges and ε∞ found by perturbation theory with r²SCAN.", "The optical frequencies at Γ are without the shift of the longitudinal modes.", "The sums over the modes are given whether or not the crystal survives to each temperature, and leave out anharmonicity and thermal expansion.", "An instability between the calculated wavevectors could be missed, as could a weak one to a uniform strain.", "The Debye temperature is that of a Debye spectrum with the same mean frequency, and can lie far from the usual one, which rests on the sound waves.", "Wavevectors q are in the reciprocal axes of the conventional cell.", "The remaining notes are on the crystal's structure and ground state.", "The gap in r²SCAN is typically 20 to 30% too narrow, by our tests."], "values": {"has_imaginary_modes": false, "highest_frequency_cm-1": 1484, "optical_frequencies_at_gamma_cm-1": [240, 250, 266, 298, 364, 397, 429, 434, 451, 455, 508, 527, 608, 635, 707, 768, 806, 834, 866, 887, 904, 935, 967, 1001, 1008, 1328, 1333], "highest_longitudinal_frequency_at_gamma_cm-1": 1484, "frequencies_at_zone_boundary_cm-1": {"q = (0, 0, 1/2)": [87, 123, 255, 272, 294, 311, 321, 343, 400, 424, 440, 465, 477, 491, 502, 606, 611, 700, 752, 754, 824, 878, 900, 935, 937, 958, 1035, 1090, 1331, 1475], "q = (1/2, 0, 0)": [129, 200, 212, 267, 277, 316, 331, 351, 390, 408, 448, 451, 472, 477, 515, 589, 659, 672, 765, 766, 839, 865, 926, 932, 965, 973, 1037, 1066, 1349, 1387], "q = (1/2, 0, 1/2)": [142, 204, 224, 253, 299, 300, 321, 325, 392, 398, 451, 454, 464, 469, 530, 583, 659, 672, 763, 788, 839, 890, 921, 939, 965, 996, 1023, 1047, 1336, 1387], "q = (1/2, 1/2, 1/2)": [174, 174, 245, 245, 329, 329, 353, 353, 386, 386, 422, 422, 445, 445, 564, 564, 650, 650, 812, 812, 859, 859, 911, 911, 1002, 1002, 1040, 1040, 1346, 1346], "q = (0, 1/2, 0)": [179, 179, 200, 200, 236, 236, 330, 330, 352, 352, 456, 456, 509, 509, 541, 541, 692, 692, 811, 811, 854, 854, 908, 908, 988, 988, 1050, 1050, 1327, 1327], "q = (1/2, 1/2, 0)": [182, 182, 253, 253, 324, 324, 352, 352, 366, 366, 432, 432, 453, 453, 570, 570, 652, 652, 798, 798, 865, 865, 914, 914, 975, 975, 1064, 1064, 1350, 1350], "q = (0, 1/2, 1/2)": [236, 236, 249, 249, 299, 299, 340, 340, 379, 379, 414, 414, 470, 470, 556, 556, 694, 694, 765, 765, 854, 854, 909, 909, 971, 971, 1059, 1059, 1376, 1376]}, "dispersion_cm-1": {"(ζ, 0, 0)": {"ζ = 0": [0, 0, 0, 240, 252, 266, 297, 370, 397, 432, 434, 451, 481, 508, 541, 608, 637, 707, 768, 806, 834, 869, 904, 935, 939, 992, 1001, 1089, 1333, 1390], "ζ = 1/4*": [99, 119, 165, 237, 260, 294, 332, 366, 380, 409, 423, 474, 484, 506, 509, 609, 643, 693, 759, 796, 832, 868, 914, 932, 948, 986, 1018, 1080, 1341, 1390], "ζ = 1/2": [129, 200, 212, 267, 277, 316, 331, 351, 390, 408, 448, 451, 472, 477, 515, 589, 659, 672, 765, 766, 839, 865, 926, 932, 965, 973, 1037, 1066, 1349, 1387]}, "(0, ζ, 0)": {"ζ = 0": [0, 0, 0, 241, 250, 271, 298, 364, 416, 429, 435, 452, 455, 527, 527, 611, 635, 707, 768, 826, 857, 866, 887, 930, 967, 1001, 1008, 1096, 1328, 1333], "ζ = 1/4*": [92, 119, 175, 234, 247, 259, 288, 356, 380, 387, 423, 464, 469, 526, 530, 631, 656, 670, 795, 819, 856, 861, 894, 921, 978, 996, 1017, 1086, 1326, 1331], "ζ = 1/2": [179, 179, 200, 200, 236, 236, 330, 330, 352, 352, 456, 456, 509, 509, 541, 541, 692, 692, 811, 811, 854, 854, 908, 908, 988, 988, 1050, 1050, 1327, 1327]}, "(0, 0, ζ)": {"ζ = 0": [0, 0, 0, 240, 250, 266, 297, 364, 397, 429, 434, 451, 455, 508, 569, 608, 636, 707, 770, 806, 834, 885, 904, 913, 935, 979, 1001, 1048, 1333, 1484], "ζ = 1/4*": [77, 87, 198, 202, 272, 300, 338, 352, 375, 423, 433, 455, 469, 493, 555, 610, 626, 703, 757, 781, 825, 882, 898, 930, 938, 965, 1023, 1075, 1332, 1476], "ζ = 1/2": [87, 123, 255, 272, 294, 311, 321, 343, 400, 424, 440, 465, 477, 491, 502, 606, 611, 700, 752, 754, 824, 878, 900, 935, 937, 958, 1035, 1090, 1331, 1475]}}, "density_of_states": {"bin_width_cm-1": 100, "percent_of_modes": [0, 5, 12, 13, 15, 6, 8, 5, 9, 13, 7, 0, 0, 6, 1]}, "mean_frequency_cm-1": 633, "mean_frequency_by_element_cm-1": {"Si": 540, "P": 586, "N": 680}, "debye_temperature_of_the_mean_frequency_K": 1215, "widest_gap_cm-1": 206, "branch_groups": [{"branches": 18, "range_cm-1": [0, 707], "kinetic_energy_percent": {"N": 52, "Si": 25, "P": 23}}, {"branches": 10, "range_cm-1": [740, 1114], "kinetic_energy_percent": {"N": 71, "P": 15, "Si": 14}}, {"branches": 2, "range_cm-1": [1320, 1484], "kinetic_energy_percent": {"N": 81, "P": 14}}], "zero_point_energy_meV_per_atom": 117.8, "vibrational_free_energy_meV_per_atom": {"50 K": 118, "100 K": 117, "200 K": 114, "298 K": 107, "600 K": 58, "1000 K": -55}, "vibrational_entropy_J_per_K_mol_atoms": {"50 K": 0.2, "100 K": 1.2, "200 K": 5.1, "298 K": 9.5, "600 K": 21.3, "1000 K": 32.4}, "isochoric_heat_capacity_J_per_K_mol_atoms": {"50 K": 0.5, "100 K": 3.0, "200 K": 8.7, "298 K": 13.2, "600 K": 20.1, "1000 K": 22.9}, "isochoric_specific_heat_at_298_K_J_per_g_K": 0.651, "mean_on_site_force_constant_N_per_m": {"Si": 598, "P": 795, "N": 488}, "rms_displacement_along_one_axis_at_298_K_Å": {"Si": 0.053, "P": 0.05, "N": 0.066}, "rms_displacement_along_one_axis_at_0_K_Å": {"Si": 0.039, "P": 0.036, "N": 0.051}, "rms_displacement_by_axis_at_298_K_Å": {"Si": {"a": 0.054, "b": 0.051, "c": 0.054}, "P": {"a": 0.051, "b": 0.049, "c": 0.05}, "N": {"a": 0.068, "b": 0.067, "c": 0.065}}}, "structure": {"cell": {"a": 5.252, "b": 4.674, "c": 5.253, "beta": 119.66}, "sites": [["Si", "2a", 0.1746, 0, 0.1754], ["P", "2a", 0.4921, 0.4924, 0.1643], ["N", "2a", 0.1667, 0.3537, 0.0698], ["N", "2a", 0.273, 0.9318, 0.5176], ["N", "2a", 0.4145, 0.8385, 0.0685]], "relaxed_in": "r²SCAN", "starting_structure": "a calculated one from the Materials Project"}, "ground_state": {"method": "r²SCAN", "program": "dft", "energy_above_hull_meV_per_atom": 10, "magnetic_order": "none"}, "notes_on_the_results": {"notes": ["For the interpolation, each force constant, apart from the dipoles' part, which is summed by Ewald's method, is shared among its pair's periodic images, with weights that fall as the seventh power of their distance, and the shares are then adjusted to meet Born and Huang's conditions of rotational invariance and zero stress. That leaves the modes at the superlattice's own wavevectors as they were calculated.", "The zone's boundary is listed only where a wave doubles the cell. The softest mode there has 47% of its kinetic energy on N, 28% on P and 25% on Si, and moves the atoms mostly along a. N moves furthest.", "The dispersion's lines are in the reciprocal axes of the conventional cell, and run from Γ up to the wave that doubles the primitive cell. A point with * is interpolated, which is least sure for the lowest branches, and can make a real mode imaginary, or an imaginary one real. At ζ = 0 the longitudinal modes have their shift for that direction."]}, "run_times": {"this_property": ["r²SCAN single point, 136 runs: from 9 s (10 atoms, 128 k-points) to 22 s (20 atoms, 64 k-points) on 4 vCPUs (AMD EPYC), summing to 35 min.", "r²SCAN single point, 60 runs (40 atoms, 32 k-points): 9 to 14 s each on 16 vCPUs (AMD EPYC), summing to 11 min.", "r²SCAN DFPT permittivity and Born charges with their ground state (10 atoms, 96 k-points, further k-points of its own for the field's response): 10 s on 16 vCPUs (AMD EPYC).", "phonopy, phonon spectrum and thermal properties from given force constants (10 atoms): 5 s on 4 vCPUs (Intel Xeon).", "phonopy, phonon spectrum and thermal properties from given force constants (10 atoms): 24 s on 1 vCPU (Intel Xeon).", "phonopy, phonon density of states from given force constants (10 atoms): 9 s on 1 vCPU (Intel Xeon).", "phonopy, phonon dispersion from given force constants (10 atoms): 1 s on 1 vCPU (Intel Xeon).", "Together these used 5.4 vCPU-hours."]}}